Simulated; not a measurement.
{"pair": "Se–Sb", "atomic_numbers": [34, 51], "series": ["Short-range repulsion between Se and another atom", "Short-range repulsion between Sb and another atom"], "about": "The energy of two neutral atoms as they're pushed together, over that of the separate atoms in the same method. It sets how an ion scatters and slows in plasma etching, sputtering and implantation. Each value is that of the lowest electronic state found with the nuclei at rest. A real collision can be too fast to stay in that state, and can eject electrons, and in a solid the neighbours change the last few eV.", "method": "All-electron calculations in PySCF, spin-unrestricted, with scalar relativity (spin-free X2C), Gaussian nuclei, density fitting and no spin–orbit coupling. The basis is Dyall's uncontracted all-electron triple-zeta one, to which we added even-tempered diffuse functions, and d and f functions in its gaps. It has no counterpoise correction. Of the functionals, r²SCAN is the main one, and only ωB97M-V has a term for dispersion.", "search": "At each distance r²SCAN searched the spins and the numbers of filled σ, π, δ and φ orbitals, in the like double-zeta basis, with real orbitals and the symmetry C2v. It moved one electron at a time, tried the neighbouring distances' configurations and orbitals, and tried opposite spins on the two atoms. The other methods ranked up to twelve of its configurations within 2 eV of its lowest, in that basis. Its own lowest few and each of theirs were then run in the triple-zeta basis, where each method gives its lowest. They all start from r²SCAN's orbitals, so they can miss a state that it puts higher or lacks, as where Hartree–Fock would part the two spins further, or slide into another of the same symmetry. No solution's stability was tested, so one may be a saddle point, and too high. For each free atom, up to eight within 2 eV were run in every method. A d-block atom was also run from every high-spin filling of its s and d orbitals, and of their hybrids. Under about 100 eV, Hartree–Fock then made a like search of its own for the pair, and gives the lower of its two results. MP2 and CCSD(T) weren't run on that search's states.", "correlated_methods": "CCSD(T) is unrestricted MP2 in the triple-zeta basis, plus the difference between CCSD(T) and MP2 in the double-zeta one, without its highest empty orbitals. For the pair it's the lowest over the configurations that are lowest in r²SCAN, ωB97M-V or MP2. A run with an amplitude over 0.6 has broken down, and isn't counted, for the pair or for an atom. CCSD(T) also needs the same Hartree–Fock determinant in both bases. So under 100 eV it isn't given where a jump in the difference between their MP2 correlation energies suggests otherwise, as at about 0.2% of points. MP2 and CCSD(T) correlate the outer 31 of the 85 electrons, and are given only at distances where a gap still lies between those and the rest. In MP2 tests of four heavy pairs that freeze shallow shells, that raised the repulsion by up to 4% at 20 to 110 eV, and by up to 16% at a few eV.", "formulas": "ZBL, Kr–C and Molière aren't calculations of this pair. They're the general screened Coulomb formulas that simulators of sputtering and implantation use, with the last two on Firsov's screening length, as in SDTrimSP's manual (Mutzke et al., report IPP 2019-02).", "numerical_checks": "A sample of 89 pairs was searched again, about twice as widely. Atoms with open d shells are the hardest to search, and there is one such atom in 39 of those pairs, and two in 14. Of the sample's 1845 distances, the second search was over 0.05 eV lower at 5 (at worst by 0.08 eV, for Mg–La at 2.2 Å, or 4% of its energy of 2.11 eV), and the first at 4 (at worst by 0.12 eV, for Br–Zr at 2 Å, or 7.1% of its energy of -1.67 eV). At 24 test geometries of 12 pairs, a much finer grid, exact integrals on the same density, and dropping fewer nearly dependent functions each moved r²SCAN's repulsion by at most 0.004 eV, and at most 0.7%.", "lab_check": "This sort of pair hasn't been checked against measurements, which we have only for pairs of noble gases. Pairs of noble gases missed our check against 26 curves of 14 pairs, which were fitted to the scattering of fast beams between 1954 and 1974, and mostly come from one review (Leonas, Sov. Phys. Usp. 15, 266 (1973)). At the middles of those curves, from 0.4 to 78 eV, r²SCAN's closest approach is off by a mean 5.4% (the mark was 5%, the signed mean is +3.7% and the worst 13%), CCSD(T)'s by 5.4% and the ZBL formula's by 9.7%. In its changes between pairs, of a mean 0.61 Å, r²SCAN is off by 21% (the mark was a third), with the right sign in 219 of the 222 over 0.1 Å.", "doubts": ["Some of these results are doubtful; see the notes after them."], "free_atoms_in_r²SCAN": {"Se": {"spin": 2, "highest_filled_level_eV": -5.98}, "Sb": {"spin": 3, "highest_filled_level_eV": -5.83}}, "energies_eV": [{"distance_Å": 0.3, "r²SCAN": 10318.3, "LDA": 10291.2, "PBE0": 10311.6, "ωB97M-V": 10317.6, "Hartree–Fock": 10331.1, "ZBL": 10634.7, "Kr–C": 10131.1, "Molière": 10744.6}, {"distance_Å": 0.35, "r²SCAN": 7000.0, "LDA": 6977.2, "PBE0": 6995.1, "ωB97M-V": 7000.2, "Hartree–Fock": 7013.9, "MP2": 7012.0, "CCSD(T)": 7012.1, "ZBL": 7126.2, "Kr–C": 6781.8, "Molière": 7523.0}, {"distance_Å": 0.4, "r²SCAN": 4939.8, "LDA": 4920.6, "PBE0": 4936.7, "ωB97M-V": 4940.8, "Hartree–Fock": 4955.6, "MP2": 4952.2, "CCSD(T)": 4952.5, "ZBL": 4942.3, "Kr–C": 4687.4, "Molière": 5432.1}, {"distance_Å": 0.45, "r²SCAN": 3475.8, "LDA": 3461.3, "PBE0": 3473.2, "ωB97M-V": 3476.5, "Hartree–Fock": 3485.7, "ZBL": 3523.3, "Kr–C": 3324.5, "Molière": 4009.4}, {"distance_Å": 0.5, "r²SCAN": 2511.4, "LDA": 2499.4, "PBE0": 2509.6, "ωB97M-V": 2512.3, "Hartree–Fock": 2520.5, "ZBL": 2568.6, "Kr–C": 2409.0, "Molière": 3007.5}, {"distance_Å": 0.6, "r²SCAN": 1420.7, "LDA": 1411.2, "PBE0": 1419.4, "ωB97M-V": 1421.5, "Hartree–Fock": 1429.4, "ZBL": 1438.5, "Kr–C": 1331.6, "Molière": 1751.0}, {"distance_Å": 0.7, "r²SCAN": 855.2, "LDA": 847.8, "PBE0": 854.5, "ωB97M-V": 856.3, "Hartree–Fock": 863.5, "ZBL": 849.0, "Kr–C": 776.0, "Molière": 1052.0}, {"distance_Å": 0.8, "r²SCAN": 521.8, "LDA": 515.7, "PBE0": 521.3, "ωB97M-V": 522.6, "Hartree–Fock": 528.7, "MP2": 523.6, "CCSD(T)": 524.5, "ZBL": 521.0, "Kr–C": 470.1, "Molière": 646.0}, {"distance_Å": 0.9, "r²SCAN": 319.2, "LDA": 314.4, "PBE0": 318.9, "ωB97M-V": 319.9, "Hartree–Fock": 324.5, "MP2": 319.4, "CCSD(T)": 320.3, "ZBL": 329.7, "Kr–C": 293.1, "Molière": 403.1}, {"distance_Å": 1.0, "r²SCAN": 199.8, "LDA": 195.9, "PBE0": 199.6, "ωB97M-V": 200.3, "Hartree–Fock": 204.1, "MP2": 199.4, "CCSD(T)": 200.2, "ZBL": 213.9, "Kr–C": 186.7, "Molière": 254.8}, {"distance_Å": 1.1, "r²SCAN": 128.5, "LDA": 125.3, "PBE0": 128.4, "ωB97M-V": 128.9, "Hartree–Fock": 132.3, "MP2": 128.0, "CCSD(T)": 128.8, "ZBL": 141.9, "Kr–C": 120.8, "Molière": 162.6}, {"distance_Å": 1.2, "r²SCAN": 84.29, "LDA": 81.42, "PBE0": 84.2, "ωB97M-V": 84.57, "Hartree–Fock": 87.82, "MP2": 83.75, "CCSD(T)": 84.46, "ZBL": 96.0, "Kr–C": 79.18, "Molière": 104.7}, {"distance_Å": 1.3, "r²SCAN": 55.56, "LDA": 52.99, "PBE0": 55.49, "ωB97M-V": 55.76, "Hartree–Fock": 58.91, "MP2": 55.09, "CCSD(T)": 55.75, "ZBL": 66.1, "Kr–C": 52.4, "Molière": 67.85}, {"distance_Å": 1.4, "r²SCAN": 36.22, "LDA": 33.91, "PBE0": 36.15, "ωB97M-V": 36.35, "Hartree–Fock": 39.4, "MP2": 35.83, "CCSD(T)": 36.43, "ZBL": 46.25, "Kr–C": 34.94, "Molière": 44.24}, {"distance_Å": 1.5, "r²SCAN": 22.93, "LDA": 20.84, "PBE0": 22.87, "ωB97M-V": 23.02, "Hartree–Fock": 25.93, "MP2": 22.63, "CCSD(T)": 23.16, "ZBL": 32.85, "Kr–C": 23.45, "Molière": 29.0}, {"distance_Å": 1.6, "r²SCAN": 13.75, "LDA": 11.87, "PBE0": 13.7, "ωB97M-V": 13.81, "Hartree–Fock": 16.59, "MP2": 13.55, "CCSD(T)": 14.0, "ZBL": 23.65, "Kr–C": 15.82, "Molière": 19.09}, {"distance_Å": 1.8, "r²SCAN": 3.199, "LDA": 1.639, "PBE0": 3.19, "ωB97M-V": 3.277, "Hartree–Fock": 5.814, "MP2": 3.188, "CCSD(T)": 3.494, "ZBL": 12.7, "Kr–C": 7.29, "Molière": 8.367}, {"distance_Å": 2.0, "r²SCAN": -1.381, "LDA": -2.745, "PBE0": -1.351, "ωB97M-V": -1.243, "Hartree–Fock": 1.16, "MP2": -1.239, "CCSD(T)": -1.053, "ZBL": 7.09, "Kr–C": 3.405, "Molière": 3.713}, {"distance_Å": 2.2, "r²SCAN": -2.999, "LDA": -4.264, "PBE0": -2.93, "ωB97M-V": -2.768, "Hartree–Fock": -0.471, "MP2": -2.423, "CCSD(T)": -2.623, "ZBL": 4.083, "Kr–C": 1.607, "Molière": 1.664}], "closest_approach": {"about": "The turning point of a head-on collision with that energy in the centre-of-mass frame, by interpolating each method's energies.", "values": [{"energy_eV": 1, "distance_Å": {"r²SCAN": 1.874, "LDA": 1.821, "PBE0": 1.874, "ωB97M-V": 1.877, "Hartree–Fock": 2.012, "MP2": 1.873, "CCSD(T)": 1.886, "ZBL": 2.748, "Kr–C": 2.328, "Molière": 2.328}, "formulas'_errors_in_%_of_r²SCAN's_distance": {"ZBL": 46.7, "Kr–C": 24.2, "Molière": 24.3}, "of_the_methods_but_Hartree–Fock": {"spread_in_%_of_r²SCAN's_distance": 3.5, "against_ZBL": "all stop the atoms closer together"}}, {"energy_eV": 3, "distance_Å": {"r²SCAN": 1.806, "LDA": 1.761, "PBE0": 1.806, "ωB97M-V": 1.808, "Hartree–Fock": 1.898, "MP2": 1.806, "CCSD(T)": 1.815, "ZBL": 2.316, "Kr–C": 2.034, "Molière": 2.053}, "formulas'_errors_in_%_of_r²SCAN's_distance": {"ZBL": 28.2, "Kr–C": 12.6, "Molière": 13.7}, "of_the_methods_but_Hartree–Fock": {"spread_in_%_of_r²SCAN's_distance": 3.0, "against_ZBL": "all stop the atoms closer together"}}, {"energy_eV": 10, "distance_Å": {"r²SCAN": 1.654, "LDA": 1.627, "PBE0": 1.654, "ωB97M-V": 1.655, "Hartree–Fock": 1.703, "MP2": 1.652, "CCSD(T)": 1.659, "ZBL": 1.88, "Kr–C": 1.718, "Molière": 1.756}, "formulas'_errors_in_%_of_r²SCAN's_distance": {"ZBL": 13.7, "Kr–C": 3.8, "Molière": 6.2}, "of_the_methods_but_Hartree–Fock": {"spread_in_%_of_r²SCAN's_distance": 1.9, "against_ZBL": "all stop the atoms closer together"}}, {"energy_eV": 30, "distance_Å": {"r²SCAN": 1.442, "LDA": 1.426, "PBE0": 1.442, "ωB97M-V": 1.443, "Hartree–Fock": 1.466, "MP2": 1.44, "CCSD(T)": 1.444, "ZBL": 1.527, "Kr–C": 1.438, "Molière": 1.492}, "formulas'_errors_in_%_of_r²SCAN's_distance": {"ZBL": 5.9, "Kr–C": -0.3, "Molière": 3.4}, "of_the_methods_but_Hartree–Fock": {"spread_in_%_of_r²SCAN's_distance": 1.2, "against_ZBL": "all stop the atoms closer together"}}, {"energy_eV": 100, "distance_Å": {"r²SCAN": 1.159, "LDA": 1.152, "PBE0": 1.159, "ωB97M-V": 1.16, "Hartree–Fock": 1.168, "MP2": 1.158, "CCSD(T)": 1.16, "ZBL": 1.189, "Kr–C": 1.144, "Molière": 1.21}, "formulas'_errors_in_%_of_r²SCAN's_distance": {"ZBL": 2.6, "Kr–C": -1.3, "Molière": 4.4}, "of_the_methods_but_Hartree–Fock": {"spread_in_%_of_r²SCAN's_distance": 0.7, "against_ZBL": "all stop the atoms closer together"}}, {"energy_eV": 300, "distance_Å": {"r²SCAN": 0.913, "LDA": 0.91, "PBE0": 0.913, "ωB97M-V": 0.913, "Hartree–Fock": 0.917, "MP2": 0.913, "CCSD(T)": 0.914, "ZBL": 0.921, "Kr–C": 0.895, "Molière": 0.964}, "formulas'_errors_in_%_of_r²SCAN's_distance": {"ZBL": 0.9, "Kr–C": -2.0, "Molière": 5.6}, "of_the_methods_but_Hartree–Fock": {"spread_in_%_of_r²SCAN's_distance": 0.4, "against_ZBL": "all stop the atoms closer together"}}, {"energy_eV": 1000, "distance_Å": {"r²SCAN": 0.669, "LDA": 0.667, "PBE0": 0.668, "ωB97M-V": 0.669, "Hartree–Fock": 0.67, "ZBL": 0.668, "Kr–C": 0.652, "Molière": 0.71}, "formulas'_errors_in_%_of_r²SCAN's_distance": {"ZBL": -0.1, "Kr–C": -2.5, "Molière": 6.2}, "of_the_methods_but_Hartree–Fock": {"spread_in_%_of_r²SCAN's_distance": 0.3, "against_ZBL": "they disagree on the sign"}}, {"energy_eV": 3000, "distance_Å": {"r²SCAN": 0.4721, "LDA": 0.4715, "PBE0": 0.472, "ωB97M-V": 0.4722, "Hartree–Fock": 0.4726, "ZBL": 0.475, "Kr–C": 0.4656, "Molière": 0.5}, "formulas'_errors_in_%_of_r²SCAN's_distance": {"ZBL": 0.6, "Kr–C": -1.4, "Molière": 6.0}, "of_the_methods_but_Hartree–Fock": {"spread_in_%_of_r²SCAN's_distance": 0.2, "against_ZBL": "all stop the atoms closer together"}}]}, "momentum_transfer_cross_section": {"about": "The classical scattering integral of 1 − cos θ over the impact area, at that energy in the centre-of-mass frame, by our own quadrature. A calculated curve counts only where it's positive, so the pair's attraction is left out. The nuclear stopping is the energy that the moving atom loses to one at rest, integrated over the impact area, and so is that area times half its loss in a head-on collision. It's for the elements' mean masses, and leaves out electronic stopping.", "values": [{"energy_eV": 100, "area_Å²": {"r²SCAN": 4.91, "LDA": 4.84, "PBE0": 4.91, "ωB97M-V": 4.92, "Hartree–Fock": 5.0, "MP2": 4.9, "CCSD(T)": 4.92, "ZBL": 5.16, "Kr–C": 4.73, "Molière": 5.22}, "formulas'_errors_in_%_of_r²SCAN's_area": {"ZBL": 5.0, "Kr–C": -3.7, "Molière": 6.2}, "nuclear_stopping": {"Se on Sb": {"energy_in_the_laboratory_eV": 165, "eV_Å²": {"r²SCAN": 387.0, "ZBL": 406.0}}, "Sb on Se": {"energy_in_the_laboratory_eV": 254, "eV_Å²": {"r²SCAN": 596.0, "ZBL": 626.0}}}}, {"energy_eV": 300, "area_Å²": {"r²SCAN": 3.1, "LDA": 3.07, "PBE0": 3.1, "ωB97M-V": 3.1, "Hartree–Fock": 3.12, "MP2": 3.09, "CCSD(T)": 3.1, "ZBL": 3.17, "Kr–C": 2.98, "Molière": 3.41}, "formulas'_errors_in_%_of_r²SCAN's_area": {"ZBL": 2.3, "Kr–C": -3.8, "Molière": 10.1}, "nuclear_stopping": {"Se on Sb": {"energy_in_the_laboratory_eV": 495, "eV_Å²": {"r²SCAN": 731.0, "ZBL": 748.0}}, "Sb on Se": {"energy_in_the_laboratory_eV": 763, "eV_Å²": {"r²SCAN": 1130.0, "ZBL": 1150.0}}}}, {"energy_eV": 1000, "area_Å²": {"r²SCAN": 1.73, "LDA": 1.73, "PBE0": 1.73, "ωB97M-V": 1.74, "Hartree–Fock": 1.74, "ZBL": 1.73, "Kr–C": 1.64, "Molière": 1.94}, "formulas'_errors_in_%_of_r²SCAN's_area": {"ZBL": -0.5, "Kr–C": -5.3, "Molière": 11.9}, "nuclear_stopping": {"Se on Sb": {"energy_in_the_laboratory_eV": 1649, "eV_Å²": {"r²SCAN": 1360.0, "ZBL": 1360.0}}, "Sb on Se": {"energy_in_the_laboratory_eV": 2542, "eV_Å²": {"r²SCAN": 2100.0, "ZBL": 2090.0}}}}, {"energy_eV": 3000, "area_Å²": {"r²SCAN": 0.904, "LDA": 0.901, "PBE0": 0.903, "ωB97M-V": 0.904, "Hartree–Fock": 0.906, "ZBL": 0.91, "Kr–C": 0.872, "Molière": 1.03}, "formulas'_errors_in_%_of_r²SCAN's_area": {"ZBL": 0.7, "Kr–C": -3.6, "Molière": 13.6}, "nuclear_stopping": {"Se on Sb": {"energy_in_the_laboratory_eV": 4946, "eV_Å²": {"r²SCAN": 2130.0, "ZBL": 2150.0}}, "Sb on Se": {"energy_in_the_laboratory_eV": 7625, "eV_Å²": {"r²SCAN": 3290.0, "ZBL": 3310.0}}}}]}, "electronic_states": {"about": "In r²SCAN. The screening is the energy as a share of the bare nuclei's repulsion. The spin is the excess of electrons with one spin over those with the other, or 2S. Where S² is well over S(S + 1), the determinant mixes several spin states, and its spin needn't be the true ground state's. Other methods' spins are given where their lowest configuration's differs. A dipole is positive if the second atom's end is. The next configuration's energy is over the lowest's, and is given only where one that was run lies within 1 eV. It has to differ in its numbers of σ, π, δ or φ electrons, or of doubly filled orbitals.", "values": [{"distance_Å": 0.3, "screening": 0.124, "electrons": "32 σ, 37 π, 12 δ, 4 φ", "spin": 1, "S²": 0.79, "highest_filled_level_eV": -3.18, "dipole_D": -2.36, "spin_in_other_methods": {"Hartree–Fock": 3}, "next_configuration_eV": 0.27, "starts_tried": 15}, {"distance_Å": 0.35, "screening": 0.0981, "electrons": "32 σ, 37 π, 12 δ, 4 φ", "spin": 1, "S²": 0.76, "highest_filled_level_eV": -2.09, "dipole_D": -3.92, "next_configuration_eV": 0.24, "starts_tried": 13}, {"distance_Å": 0.4, "screening": 0.0791, "electrons": "32 σ, 37 π, 12 δ, 4 φ", "spin": 1, "S²": 0.75, "highest_filled_level_eV": -1.44, "dipole_D": -4.27, "spin_in_other_methods": {"Hartree–Fock": 3}, "next_configuration_eV": 0.02, "starts_tried": 27}, {"distance_Å": 0.45, "screening": 0.0626, "electrons": "34 σ, 36 π, 13 δ, 2 φ", "spin": 1, "S²": 1.79, "highest_filled_level_eV": -3.12, "dipole_D": -2.91, "spin_in_other_methods": {"LDA": 3, "PBE0": 3, "ωB97M-V": 3, "Hartree–Fock": 3}, "starts_tried": 32}, {"distance_Å": 0.5, "screening": 0.0503, "electrons": "34 σ, 36 π, 14 δ, 1 φ", "spin": 3, "S²": 3.75, "highest_filled_level_eV": -3.13, "dipole_D": -3.75, "starts_tried": 28}, {"distance_Å": 0.6, "screening": 0.0341, "electrons": "35 σ, 37 π, 13 δ", "spin": 3, "S²": 3.76, "highest_filled_level_eV": -2.83, "dipole_D": -1.15, "spin_in_other_methods": {"LDA": 1, "PBE0": 1, "ωB97M-V": 1, "Hartree–Fock": 1}, "next_configuration_eV": 0.03, "starts_tried": 24}, {"distance_Å": 0.7, "screening": 0.024, "electrons": "35 σ, 38 π, 12 δ", "spin": 3, "S²": 3.76, "highest_filled_level_eV": -2.66, "dipole_D": -1.98, "spin_in_other_methods": {"LDA": 1, "PBE0": 1, "ωB97M-V": 1, "Hartree–Fock": 1}, "next_configuration_eV": 0.11, "starts_tried": 21}, {"distance_Å": 0.8, "screening": 0.0167, "electrons": "36 σ, 37 π, 12 δ", "spin": 1, "S²": 0.77, "highest_filled_level_eV": -2.47, "dipole_D": -2.02, "next_configuration_eV": 0.36, "starts_tried": 14}, {"distance_Å": 0.9, "screening": 0.0115, "electrons": "36 σ, 37 π, 12 δ", "spin": 1, "S²": 0.76, "highest_filled_level_eV": -2.45, "dipole_D": -1.39, "next_configuration_eV": 0.94, "starts_tried": 14}, {"distance_Å": 1.0, "screening": 0.008, "electrons": "36 σ, 37 π, 12 δ", "spin": 1, "S²": 0.76, "highest_filled_level_eV": -2.53, "dipole_D": -1.08, "starts_tried": 13}, {"distance_Å": 1.1, "screening": 0.00566, "electrons": "36 σ, 37 π, 12 δ", "spin": 1, "S²": 0.76, "highest_filled_level_eV": -2.65, "dipole_D": -0.97, "starts_tried": 12}, {"distance_Å": 1.2, "screening": 0.00405, "electrons": "36 σ, 37 π, 12 δ", "spin": 1, "S²": 0.76, "highest_filled_level_eV": -2.77, "dipole_D": -0.94, "starts_tried": 22}, {"distance_Å": 1.3, "screening": 0.00289, "electrons": "36 σ, 37 π, 12 δ", "spin": 1, "S²": 0.76, "highest_filled_level_eV": -2.89, "dipole_D": -0.9, "starts_tried": 20}, {"distance_Å": 1.4, "screening": 0.00203, "electrons": "36 σ, 37 π, 12 δ", "spin": 1, "S²": 0.76, "highest_filled_level_eV": -3.02, "dipole_D": -0.81, "starts_tried": 18}, {"distance_Å": 1.5, "screening": 0.00138, "electrons": "36 σ, 37 π, 12 δ", "spin": 1, "S²": 0.76, "highest_filled_level_eV": -3.17, "dipole_D": -0.66, "starts_tried": 16}, {"distance_Å": 1.6, "screening": 0.000881, "electrons": "36 σ, 37 π, 12 δ", "spin": 1, "S²": 0.76, "highest_filled_level_eV": -3.33, "dipole_D": -0.45, "starts_tried": 16}, {"distance_Å": 1.8, "screening": 0.000231, "electrons": "36 σ, 37 π, 12 δ", "spin": 1, "S²": 0.76, "highest_filled_level_eV": -3.7, "dipole_D": 0.1, "starts_tried": 11}, {"distance_Å": 2.0, "screening": -0.000111, "electrons": "36 σ, 37 π, 12 δ", "spin": 1, "S²": 0.76, "highest_filled_level_eV": -4.1, "dipole_D": 0.72, "starts_tried": 17}, {"distance_Å": 2.2, "screening": -0.000264, "electrons": "36 σ, 37 π, 12 δ", "spin": 1, "S²": 0.76, "highest_filled_level_eV": -4.49, "dipole_D": 1.35, "starts_tried": 26}]}, "convergence_with_the_basis": [{"distance_Å": 0.45, "r²SCAN_eV": {"double_zeta": 3511.1, "triple_zeta": 3475.8, "quadruple_zeta": 3468.6}, "triple_over_quadruple_in_%": 0.2}, {"distance_Å": 0.9, "r²SCAN_eV": {"double_zeta": 321.7, "triple_zeta": 319.2, "quadruple_zeta": 318.4}, "triple_over_quadruple_in_%": 0.2}, {"distance_Å": 1.4, "r²SCAN_eV": {"double_zeta": 36.43, "triple_zeta": 36.22, "quadruple_zeta": 36.08}, "triple_over_quadruple_in_%": 0.4}, {"distance_Å": 1.8, "r²SCAN_eV": {"double_zeta": 3.259, "triple_zeta": 3.199, "quadruple_zeta": 3.161}, "triple_over_quadruple_in_%": 1.2}], "against_VASP": {"about": "How close VASP's PAW files can come. These are other runs than those above: r²SCAN without spin and with Fermi smearing of 0.3 eV, for the pair and its atoms, so that both codes treat spin and occupations alike. The values are free energies. VASP had its PBE-made files, a cubic box of 11 Å and the stated cutoff. Its error is against PySCF with all electrons, and includes those of its frozen cores, its overlapping spheres, its cutoff and its box, and that of PySCF's basis. The box's reached 3.5% in tests with Cs, at 3 eV. VASP's error is given as a percentage only where the all-electron repulsion is over 3 eV. A null is a run that didn't converge or finish, as VASP's may not where its spheres overlap far.", "values": [{"distance_Å": 1.0, "all_electrons_eV": 198.6, "VASP_eV": {"Se and Sb at 400 eV": 146.4, "Se_sv_GW and Sb_sv_GW at 900 eV": 205.3}, "error_in_%": {"Se and Sb at 400 eV": -26.3, "Se_sv_GW and Sb_sv_GW at 900 eV": 3.4}}, {"distance_Å": 1.1, "all_electrons_eV": 127.3, "VASP_eV": {"Se and Sb at 400 eV": 110.3, "Se_sv_GW and Sb_sv_GW at 900 eV": 127.7}, "error_in_%": {"Se and Sb at 400 eV": -13.4, "Se_sv_GW and Sb_sv_GW at 900 eV": 0.3}}, {"distance_Å": 1.2, "all_electrons_eV": 83.02, "VASP_eV": {"Se and Sb at 400 eV": 80.45, "Se_sv_GW and Sb_sv_GW at 900 eV": 82.84}, "error_in_%": {"Se and Sb at 400 eV": -3.1, "Se_sv_GW and Sb_sv_GW at 900 eV": -0.2}}, {"distance_Å": 1.3, "all_electrons_eV": 54.29, "VASP_eV": {"Se and Sb at 400 eV": 56.15, "Se_sv_GW and Sb_sv_GW at 900 eV": 54.25}, "error_in_%": {"Se and Sb at 400 eV": 3.4, "Se_sv_GW and Sb_sv_GW at 900 eV": -0.1}}, {"distance_Å": 1.4, "all_electrons_eV": 34.94, "VASP_eV": {"Se and Sb at 400 eV": 37.19, "Se_sv_GW and Sb_sv_GW at 900 eV": 34.91}, "error_in_%": {"Se and Sb at 400 eV": 6.4, "Se_sv_GW and Sb_sv_GW at 900 eV": -0.1}}, {"distance_Å": 1.5, "all_electrons_eV": 21.65, "VASP_eV": {"Se and Sb at 400 eV": 23.2, "Se_sv_GW and Sb_sv_GW at 900 eV": 21.58}, "error_in_%": {"Se and Sb at 400 eV": 7.2, "Se_sv_GW and Sb_sv_GW at 900 eV": -0.3}}, {"distance_Å": 1.6, "all_electrons_eV": 12.46, "VASP_eV": {"Se and Sb at 400 eV": 13.34, "Se_sv_GW and Sb_sv_GW at 900 eV": 12.39}, "error_in_%": {"Se and Sb at 400 eV": 7.0, "Se_sv_GW and Sb_sv_GW at 900 eV": -0.6}}, {"distance_Å": 1.8, "all_electrons_eV": 1.903, "VASP_eV": {"Se and Sb at 400 eV": 2.133, "Se_sv_GW and Sb_sv_GW at 900 eV": 1.852}}, {"distance_Å": 2.0, "all_electrons_eV": -2.686, "VASP_eV": {"Se and Sb at 400 eV": -2.636, "Se_sv_GW and Sb_sv_GW at 900 eV": -2.717}}, {"distance_Å": 2.2, "all_electrons_eV": -4.311, "VASP_eV": {"Se and Sb at 400 eV": -4.312, "Se_sv_GW and Sb_sv_GW at 900 eV": -4.332}}]}, "notes_on_the_results": {"doubts": ["At 0.4 Å a coupled-cluster amplitude is over 0.25, so one determinant describes the pair poorly, and MP2 and CCSD(T) are less sure there."]}, "run_times": ["a free atom's levels in PySCF, in r²SCAN and then Hartree–Fock, to choose its frozen core, 2 runs (1 atoms): 7 to 17 s each on 16 vCPUs (AMD EPYC).", "all-electron runs of a free atom in PySCF: a search of its configurations in r²SCAN, and then LDA, PBE0, ωB97M-V, Hartree–Fock, MP2 and CCSD(T), 2 runs (1 atoms): 25 to 137 s each on 16 vCPUs (AMD EPYC).", "all-electron runs of the pair at each distance in PySCF: a search of its configurations in r²SCAN, and then LDA, PBE0, ωB97M-V, Hartree–Fock, MP2 and CCSD(T) (2 atoms): 4,505 s on 32 vCPUs (AMD EPYC).", "a search of the pair's configurations, in all-electron Hartree–Fock in PySCF (2 atoms): 469 s on 16 vCPUs (Intel Xeon).", "all-electron r²SCAN single points without spin in PySCF, of the pair and its atoms (2 atoms): 140 s on 16 vCPUs (Intel Xeon)."]}